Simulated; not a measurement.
{"formula": "Li3NbO4", "space_group": "I-43m", "property": "vacancy", "of": {"defect": "O vacancy", "site": ["O", "8c", 0.1134, 0.1134, 0.1134], "charge": 0}, "method": {"name": "r²SCAN supercell, relaxed in a fixed cell", "program": "dft", "known_error": "In 25 pure metals the vacancy's energy was 0.3 eV from the measured one on average and up to 1.1 eV off, and O's in twelve oxides 0.8 eV and up to 1.9; no alloy or metallic compound was checked, and of magnetic compounds only two oxides, whose O vacancies were 0.3 and 0.9 eV too high."}, "notes": ["It is in a supercell of 128 atoms that repeats every 11.9 Å.", "In the compound the chemical potential of O is at most its element's, and wherever it is lower, the vacancy costs less by as much.", "Only the neutral defect was calculated, though in a crystal with a gap a charged one may cost less.", "An element's sites are numbered in the order in which the structure lists them.", "The remaining notes are on the crystal's structure and ground state.", "In a wide-gap oxide of Ti, V, Nb, Ta, Mo or W, the gap in r²SCAN is typically 0 to 15% below the measured edge of absorption, by our tests."], "structure": {"cell": {"a": 8.397}, "sites": [["Li", "24g", 0.121, 0.121, 0.3938], ["Nb", "8c", 0.3594, 0.3594, 0.3594], ["O", "8c", 0.1134, 0.1134, 0.1134], ["O", "24g", 0.1229, 0.1229, 0.6373]], "relaxed_in": "r²SCAN", "starting_structure": "a measured one from the Crystallography Open Database"}, "values": {"formation_energy_with_its_atom_put_in_its_element_eV": 6.0, "the_same_with_no_atom_moved_eV": 6.15, "element_as": "O₂ molecules", "change_of_net_moment_muB": 0.0}, "ground_state": {"method": "r²SCAN", "program": "dft", "energy_above_hull_meV_per_atom": 0, "magnetic_order": "none"}, "notes_on_the_results": {"notes": ["Of the sites that DFT relaxed, the cheapest is O1.", "Relaxing moves the nearest atoms: 3 Nb by 0.02 Å inwards on average; 3 Li by 0.11 Å outwards on average.", "The crystal's gap in r²SCAN is 4.48 eV, and the vacancy leaves 2.0 electrons in it, about 2.8 eV above the valence band.", "A learned potential (PET-OMat) gave DFT its first guesses, and found no other low minimum by pushing the atoms around this vacancy. Also relaxed: O2, 0.76 eV higher (its largest move is Li's 0.20 Å and its highest filled level lies about 3.6 eV above the valence band)."]}, "run_times": {"this_property": ["The learned potential PET-OMat, relaxations of a supercell with a vacancy (127 atoms, 2 defect positions): 2.6 min on 16 vCPUs (Intel Xeon).", "r²SCAN relaxation in a fixed cell, 3 runs (2×2×2 k-mesh): from 1.9 min (128 atoms, 4 steps) to 6.5 min (127 atoms, 11 steps) on 16 vCPUs, summing to 14 min.", "r²SCAN single point, 7 runs (127 atoms): from 30 s (2×2×2 k-mesh) to 5.4 min (2×2×2 k-mesh, spin-polarised) on 16 vCPUs, summing to 15 min.", "r²SCAN single point, 2 runs (32 atoms): 7 s (32 k-points) and 8 s (4×4×4 k-mesh) on 4 vCPUs (Intel Xeon).", "Together these used 8.4 vCPU-hours.", "Its runs, timed or not, include those on the perfect crystal, but not any shared ones behind its element's energy."]}}